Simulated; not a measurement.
{"title": "On amorphous HfOF₂, one Hf atom takes 1 TMEDA", "sort": "ligand addition", "process": "A model of a step in thermal atomic layer etching. Materials and reagents are varied systematically, so this pair needn't be a known or workable etch.", "surface": "amorphous HfOF₂. The reacting atom is one of the top Hf atoms, chosen for its bonds to F. As prepared it has 6 F as neighbours, of which 1 F is terminal. But the starting surface here is a rebuilt form that a search found, 0.24 eV below the prepared one in r²SCAN+rVV10, in which the Hf atom has moved 2.1 Å and has 6 F and 1 O as neighbours.", "notation": "Each energy is that of its equation's right side less the left, so it's negative where energy is released. What isn't in square brackets is a gas. TMEDA is tetramethylethylenediamine.", "series": [{"series": "On fluorides and fluorinated surfaces, a metal atom takes 1 TMEDA", "what_changes": "the surface", "here": "amorphous HfOF₂"}, {"series": "On amorphous HfOF₂, one Hf atom takes 1 of a neutral base", "what_changes": "the ligand", "here": "TMEDA"}], "method": {"slab": "The slab is the lowest of 16 melts that were quenched within about 25 ps by the learned potential PET-MAD with D3(BJ). Both its sides were relaxed in r²SCAN+rVV10 before its lowest atoms were held. For this record DFT relaxed all but the 36 held atoms of the slab's 104 (Hf₂₆O₂₆F₅₂), in a periodic cell of 11.80 by 11.80 Å at 90° (1.39 nm²) that is 32.5 Å high.", "dft": "Plane-wave PAW DFT in our DFT code, with a cutoff of 570 eV (around which the plane waves fade out), the Γ point alone, Gaussian smearing of 0.02 eV and a dipole correction. Each gas is one molecule in a box, at the same cutoff. Structures were converged on r²SCAN+rVV10's own forces, to 0.03 eV/Å unless a doubt says otherwise, by our optimiser, in which a learned potential only chooses the next point. Each energy is then a single point with a search for lower electronic states, magnetic ones included. The values in HSE06-D3(BJ), rev-vdW-DF2, RPBE and ωB97M-V are such single points on r²SCAN+rVV10's structures, and not those methods' own minima or saddles. RPBE has no dispersion term, so can put a state that dispersion binds, as it does a large adsorbed molecule, far too high.", "search": "Each changed surface was searched with the potential PET-MAD-S 1.6, learned from r²SCAN without spin, with D3(BJ) added, in 144 to 624 relaxations from random starts, short hot dynamics, ligands placed anew and hops of anions. Only forms in which every ligand is whole and bonded to the reacting atom, and no other metal atom has moved by over 1.6 Å, were counted. Those counts include a deeper search, from new starts and with more moves of anions, for the surface without its Hf atom and 4 F. The vacancy was also searched without the limit on moves, which gained 0.1 eV at most. More starts were then made from these states' forms and their relatives' (with other ligands, or more or fewer, on this slab or a like one), and most were first relaxed and ranked with a second learned potential. Such a start led DFT to the given form of [the starting surface] and [the surface with 1 TMEDA on its Hf atom]. This record's counts and times leave out that ranking, and the starts that weren't kept. Molecules' shapes and spins were searched with the learned potential OrbMol-v2. DFT relaxed the lowest one or few of each, and its own lowest is given. A lower form may exist."}, "known_errors": ["This sort of step hasn't been checked against measurements on surfaces.", "A search with twice the effort and another seed led DFT to a form of one of the changed surfaces over 0.1 eV lower in 11 of 46 repeated cases (by up to 1.33 eV). Those repeats were made without any deeper search. On halides, slabs with 1.5 to 2.1 times the atoms changed 12 cases' energies by 0.076 eV on average (2.1% of their mean size), and by at most 0.22. VASP, on the same structures and where it found the same total moments, changed 26 cases' energies by 0.035 eV on average (1.3% of their mean size), and by at most 0.18. A finer k-mesh changed 24 cases' energies by 0.007 eV on average (0.2% of their mean size), and by at most 0.08.", "With two or more ligands on the atom, one search alone can miss a far lower form. ", "Molecules and crystals passed our check of the changes between like cases, against measured or tabulated enthalpies, which include the vibrations that these energies lack. r²SCAN+rVV10's mean errors, with their shares of the enthalpies' mean size, were 0.17 eV (5%) for 19 sublimations of halides, 0.10 eV (9%) for 13 gaseous dimers and adducts, 0.31 eV (33%) for 9 gas reactions that each exchange two to four F for Cl (half of it from InF₃ alone) and 0.33 eV (35%) for 4 reactions that form gaseous acetylacetonates. In the first two groups its values mostly lie above the enthalpies. On r²SCAN+rVV10's structures the four shares were 4, 8, 50 and 52% in HSE06-D3(BJ); 11, 10, 39 and 46% in rev-vdW-DF2; 43, 42, 41 and 53% in RPBE; 4, 5, 35 and 24% in ωB97M-V.", "Energies are electronic ones, extrapolated to no smearing, with no zero-point, thermal or entropy terms and no spin–orbit coupling. They hold for this slab and coverage, and the slab's size wasn't varied for this case.", "These are differences between minima. No barrier was calculated, nor any decomposition of the ligands, and each gas is the one written molecule, though some would condense or form larger ones."], "doubts": ["An amorphous surface has many unlike sites, and this is one site of one small model."], "values": [{"quantity": "energy to take up the last ligand", "definition": "[the starting surface] + TMEDA → [the surface with 1 TMEDA on its Hf atom]", "eV": {"r²SCAN+rVV10": -2.51, "HSE06-D3(BJ)": -2.31, "rev-vdW-DF2": -2.07, "ωB97M-V": -2.58}}, {"quantity": "energy for the atom to leave with its ligands", "definition": "[the surface with 1 TMEDA on its Hf atom] → [the surface without its Hf atom and 4 F] + HfF₄(TMEDA)", "eV": {"r²SCAN+rVV10": 3.54, "HSE06-D3(BJ)": 3.03, "rev-vdW-DF2": 2.47, "ωB97M-V": 3.67}}, {"quantity": "energy for the atom to leave as its plain halide", "definition": "[the starting surface] → [the surface without its Hf atom and 4 F] + HfF₄", "eV": {"r²SCAN+rVV10": 3.19, "HSE06-D3(BJ)": 2.64, "rev-vdW-DF2": 2.25, "ωB97M-V": 3.29}}, {"quantity": "energy of the whole removal from this site", "definition": "[the starting surface] + TMEDA → [the surface without its Hf atom and 4 F] + HfF₄(TMEDA)", "eV": {"r²SCAN+rVV10": 1.03, "HSE06-D3(BJ)": 0.72, "rev-vdW-DF2": 0.4, "ωB97M-V": 1.09}}], "notes": ["With 1 TMEDA, 1 of the surface's own F has gone to a new site, and that state's energy includes this, on which the methods can differ much."], "states": {"about": "All of these are r²SCAN+rVV10's, unless a key names another method. An atom's number is its place in the cell, and a bonded neighbour is any atom within about 1.3 times the sum of the covalent radii. A slab's gap and edges are those of the whole thin slab at its k-points, surface states and underside included, so they aren't the material's own. Where a molecule has no bound empty level, its LUMO is a state of its box. The dipole is the whole cell's, and is positive where its positive end is on top. Numbers differ from state to state. Positions are those of the reacting atom, its ligands and their bonded neighbours, or of the atoms around a vacancy, with the vacuum along +z.", "each": [{"state": "the starting surface", "formula": "Hf₂₆O₂₆F₅₂", "other_starts_relaxed_by_dft_lie_higher_by_eV": [0.24], "bonded_neighbours_Å": {"Hf59": "F48 1.88, F13 2.02, F25 2.12, F28 2.12, F46 2.13, F42 2.18, O89 2.20"}, "bonds_that_tie_it_to_the_surface_Å": {"Hf59": [2.02, 2.12, 2.12, 2.13, 2.18, 2.2]}, "bader_charges_e": {"Hf59": 2.86}, "gap_eV": {"r²SCAN+rVV10": 4.99, "HSE06-D3(BJ)": 6.2}, "band_edges_from_the_vacuum_eV": {"r²SCAN+rVV10": {"highest_filled": -8.75, "lowest_empty": -3.75}, "HSE06-D3(BJ)": {"highest_filled": -9.54, "lowest_empty": -3.34}}, "positions_Å": "F13 4.50 -0.51 15.27; F25 7.27 -3.07 15.65; F28 6.74 0.88 15.06; F42 4.94 -2.58 16.37; F46 8.11 -1.32 14.35; F48 6.92 -0.79 17.37; Hf59 6.40 -1.14 15.60; O89 5.67 -2.30 13.86"}, {"state": "the surface with 1 TMEDA on its Hf atom", "formula": "Hf₂₆C₆H₁₆N₂O₂₆F₅₂", "other_starts_relaxed_by_dft_lie_higher_by_eV": [0.55, 0.66, 0.67, 0.75], "bonded_neighbours_Å": {"Hf59": "F13 2.03, F28 2.09, F25 2.10, F48 2.14, F46 2.15, O89 2.15, N105 2.38, N110 2.57"}, "bonds_that_tie_it_to_the_surface_Å": {"Hf59": [2.03, 2.09, 2.1, 2.14, 2.15, 2.15]}, "ligands'_bonds_to_metal_atoms_Å": ["TMEDA: N105–Hf59 2.38, N110–Hf59 2.57"], "rise_from_its_starting_place_Å": 0.01, "bader_charges_e": {"Hf59": 2.8, "N105": -1.11, "N110": -1.08, "sum over the ligands": 0.28}, "gap_eV": {"r²SCAN+rVV10": 4.79, "HSE06-D3(BJ)": 6.04}, "band_edges_from_the_vacuum_eV": {"r²SCAN+rVV10": {"highest_filled": -6.79, "lowest_empty": -2.0}, "HSE06-D3(BJ)": {"highest_filled": -7.55, "lowest_empty": -1.51}}, "dipole_e_Å": 1.36, "positions_Å": "F13 4.40 -0.52 15.16; F25 7.26 -2.95 15.72; F28 6.67 0.90 15.07; F46 8.00 -1.25 14.30; F48 4.93 -2.52 16.41; Hf59 6.30 -1.08 15.61; O89 5.67 -2.25 13.92; N105 8.02 -0.57 17.17; C106 8.31 -1.76 18.01; C107 9.27 -0.17 16.49; C108 7.64 0.58 18.02; C109 6.33 0.30 18.70; N110 5.28 0.05 17.69; C111 4.72 1.36 17.27; C112 4.19 -0.70 18.34; H113 7.39 -2.22 18.37; H114 8.84 -2.50 17.42; H115 8.93 -1.47 18.86; H116 9.60 -0.99 15.86; H117 9.10 0.71 15.88; H118 10.04 0.04 17.24; H119 7.57 1.46 17.38; H120 8.43 0.76 18.76; H121 6.04 1.14 19.35; H122 6.41 -0.58 19.34; H123 3.97 1.20 16.50; H124 4.26 1.84 18.14; H125 5.50 2.01 16.88; H126 3.36 -0.81 17.65; H127 4.54 -1.69 18.63; H128 3.86 -0.15 19.23"}, {"state": "TMEDA", "formula": "C₆H₁₆N₂", "bader_charges_e": {"N6": -1.03}}, {"state": "the surface without its Hf atom and 4 F", "formula": "Hf₂₅O₂₆F₄₈", "other_starts_relaxed_by_dft_lie_higher_by_eV": [0.02, 0.18, 0.25, 0.31], "bonded_neighbours_Å": {"O84": "Hf52 2.00, Hf49 2.10, Hf50 2.25", "F23": "Hf49 1.91", "Hf52": "F45 1.90, F11 2.25, O84 2.00, O91 2.01, O81 2.18, O86 2.30", "F26": "Hf61 1.88", "Hf49": "F23 1.91, F5 2.12, O99 2.01, O85 2.07, O84 2.10, O98 2.19", "Hf61": "F26 1.88, F47 2.04, F34 2.06, F6 2.07, F33 2.09, F9 2.13, F17 2.20", "F44": "Hf70 1.89", "Hf54": "O81 2.01, O96 2.01, O99 2.02, O94 2.08, F24 2.04, F36 2.16"}, "gap_eV": {"r²SCAN+rVV10": 5.14, "HSE06-D3(BJ)": 6.32}, "dipole_e_Å": -0.27, "positions_Å": "F23 4.69 -2.60 16.43; F26 7.35 1.70 15.04; F44 -0.54 -2.48 16.90; Hf49 3.75 -2.59 14.77; Hf52 7.45 -3.10 13.52; Hf54 4.78 -5.40 12.50; Hf61 6.44 1.83 13.40; O84 5.61 -2.37 13.82"}, {"state": "HfF₄(TMEDA)", "formula": "HfC₆H₁₆N₂F₄", "bonded_neighbours_Å": {"Hf1": "F4 1.92, F5 1.92, F3 1.96, F2 1.96, N11 2.43, N6 2.43"}, "bader_charges_e": {"Hf1": 2.78, "F2": -0.75, "F3": -0.75, "F4": -0.73, "F5": -0.73, "N6": -1.08, "N11": -1.08}, "homo_lumo_gap_eV": {"r²SCAN+rVV10": 6.84, "HSE06-D3(BJ)": 7.27}, "positions_Å": "Hf1 10.24 7.37 10.01; F2 8.82 6.37 9.11; F3 11.06 9.00 10.69; F4 10.24 6.36 11.64; F5 11.71 6.80 8.91; N6 9.62 8.89 8.21; C7 10.57 10.01 8.09; C8 9.60 8.16 6.93; C9 8.26 9.38 8.53; C10 8.13 9.75 9.99; N11 8.31 8.57 10.87; C12 7.10 7.73 10.89; C13 8.59 9.02 12.25; H14 11.57 9.61 7.93; H15 10.29 10.65 7.25; H16 10.60 10.59 9.01; H17 10.61 7.80 6.71; H18 9.28 8.83 6.12; H19 8.93 7.31 7.01; H20 7.57 8.58 8.27; H21 8.02 10.25 7.90; H22 7.14 10.20 10.17; H23 8.89 10.48 10.27; H24 7.29 6.85 11.50; H25 6.26 8.29 11.33; H26 6.85 7.40 9.89; H27 7.74 9.61 12.63; H28 8.73 8.15 12.88; H29 9.49 9.62 12.26"}, {"state": "HfF₄", "formula": "HfF₄", "bonded_neighbours_Å": {"Hf1": "F5 1.89, F2 1.89, F4 1.89, F3 1.89"}, "bader_charges_e": {"Hf1": 2.78, "F5": -0.69}}]}, "run_times": ["r²SCAN+rVV10 relaxation in our DFT code, with the learned potential PET-MAD choosing the steps, 19 runs (99 to 128 atoms): 48 to 401 s each on 16 vCPUs (AMD EPYC, AMD EPYC 9755, Intel Xeon, Intel Xeon 6975P-C).", "r²SCAN+rVV10 single point in our DFT code, with a search for lower electronic states, 19 runs (99 to 128 atoms): 113 to 368 s each on 16 vCPUs (AMD EPYC, AMD EPYC 9755, Intel Xeon).", "search for low forms with the learned potential PET-MAD and D3(BJ), 5 runs (99 to 128 atoms): 2,426 to 4,129 s each on 16 vCPUs (AMD EPYC).", "search for low forms with the learned potential PET-MAD and D3(BJ) (104 atoms): 1,740 s on 32 vCPUs (AMD EPYC).", "rev-vdW-DF2 single point in our DFT code, with a search for lower electronic states, 4 runs (99 to 128 atoms): 53 to 165 s each on 16 vCPUs (AMD EPYC, AMD EPYC 9755).", "RPBE single point in our DFT code, with a search for lower electronic states, 4 runs (99 to 128 atoms): 50 to 140 s each on 16 vCPUs (AMD EPYC, AMD EPYC 9755, Intel Xeon).", "HSE06-D3(BJ) single point in our DFT code, with a search for lower electronic states, 2 runs (104 to 128 atoms): 24 to 31 s each on one H100.", "ωB97M-V single point in our DFT code, with a search for lower electronic states, 2 runs (104 to 128 atoms): 55 to 83 s each on one H100.", "search for a molecule's low forms with the learned potential OrbMol-v2, 3 runs (5 to 29 atoms): 16 to 88 s each on 8 vCPUs (AMD EPYC, Intel Xeon).", "r²SCAN+rVV10 relaxation of a molecule in our DFT code, with the learned potential OrbMol-v2 choosing the steps, 3 runs (5 to 29 atoms): 21 to 119 s each on 16 vCPUs (AMD EPYC, Intel Xeon).", "r²SCAN+rVV10 single point of a molecule in our DFT code, with a search for lower electronic states, 2 runs (5 to 24 atoms): 57 to 62 s each on 8 vCPUs (AMD EPYC).", "rev-vdW-DF2 single point of a molecule in our DFT code, with a search for lower electronic states, 2 runs (5 to 24 atoms): 22 to 32 s each on 8 vCPUs (AMD EPYC).", "RPBE single point of a molecule in our DFT code, with a search for lower electronic states, 2 runs (5 to 24 atoms): 11 to 18 s each on 8 vCPUs (AMD EPYC).", "HSE06-D3(BJ) single point of a molecule in our DFT code, with a search for lower electronic states, 3 runs (5 to 29 atoms): 11 to 15 s each on one H200.", "ωB97M-V single point of a molecule in our DFT code, with a search for lower electronic states, 2 runs (24 to 29 atoms): 26 to 27 s each on one H200.", "HSE06-D3(BJ) single point in our DFT code, with a search for lower electronic states, 2 runs (99 atoms): 599 to 848 s each on 16 vCPUs (AMD EPYC, Intel Xeon).", "ωB97M-V single point in our DFT code, with a search for lower electronic states, 2 runs (99 atoms): 1,665 to 1,842 s each on 16 vCPUs (AMD EPYC).", "r²SCAN+rVV10 single point of a molecule in our DFT code, with a search for lower electronic states (29 atoms): 94 s on 16 vCPUs (AMD EPYC).", "rev-vdW-DF2 single point of a molecule in our DFT code, with a search for lower electronic states (29 atoms): 30 s on 16 vCPUs (AMD EPYC).", "RPBE single point of a molecule in our DFT code, with a search for lower electronic states (29 atoms): 33 s on 16 vCPUs (Intel Xeon).", "ωB97M-V single point of a molecule in our DFT code, with a search for lower electronic states (5 atoms): 17 s on one H100."]}